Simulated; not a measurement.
{"formula": "RhAs3", "space_group": "Im-3", "property": "a first look at the mean thermal expansion and, from orthorhombic up, each axis's", "method": {"name": "quasi-harmonic phonons in a learned potential, starting from the crystal as relaxed in r²SCAN", "program": "the learned potential PET-MAD", "settings": {"potential": "PET-MAD"}, "run_in": "PET-MAD", "by_quantity": ["bulk modulus: PET-MAD, Reuss's bound at 300 K, on a structure that the potential relaxed and DFT didn't", "Grüneisen parameter, linear thermal expansion: PET-MAD, quasi-harmonic to first order, on a structure that the potential relaxed and DFT didn't, at 300 K", "heat capacity: PET-MAD, quasi-harmonic to first order, at constant pressure, on a structure that the potential relaxed and DFT didn't, at 300 K", "mean linear thermal expansion: PET-MAD, quasi-harmonic to first order, on a structure that the potential relaxed and DFT didn't"], "in_general": "The potential, not DFT, relaxes the crystal, whose phonons are calculated with it pulled and pushed. Grüneisen's relation gives the expansion, at the volume of 0 K. A potential's phonons can change erratically with strain. Which axis expands most is often wrong. The potential gives the forces and stresses. Our own scripts relax the crystal and take its compliance and force constants by finite differences, phonopy interpolates those, and the scripts sum over the modes.", "caveats": ["This first-order formula was chosen here over the full quasi-harmonic one because it matched measured expansions better, and this crystal may have been among those compared."]}, "structure": {"cell": {"a": 8.499}, "sites": [["Rh", "8c", 0.25, 0.25, 0.25], ["As", "24g", 0, 0.1457, 0.3485]], "relaxed_in": "r²SCAN", "starting_structure": "a measured one from the Crystallography Open Database"}, "values": {"mean_linear_thermal_expansion_at_300_K_by_a_learned_potential_in_10⁻⁶/K": 7.9, "mean_linear_thermal_expansion_from_300_to_1000_K_by_a_learned_potential_in_10⁻⁶/K": 8.5, "mean_Grüneisen_parameter_at_300_K_by_a_learned_potential": 1.42, "thermal_pressure_coefficient_at_300_K_by_a_learned_potential_in_MPa/K": 2.82, "Reuss_bulk_modulus_at_300_K_by_a_learned_potential_in_GPa": "116.1 (and 120.7 at 0 K without vibrations)", "heat_capacity_at_constant_pressure_at_300_K_by_a_learned_potential_in_J/(K·mol_of_atoms)": 23.3, "thermal_expansion_along_a_at_300_K_by_a_learned_potential_in_10⁻⁶/K": 7.9, "thermal_expansion_along_b_at_300_K_by_a_learned_potential_in_10⁻⁶/K": 7.9, "thermal_expansion_along_c_at_300_K_by_a_learned_potential_in_10⁻⁶/K": 7.9}, "notes_on_the_results": {"notes": ["Thermal expansion, quasi-harmonic to first order, in the learned potential PET-MAD, which learned r²SCAN. The potential itself relaxed the crystal, to 19.20 Å³ per atom, and every value here is for that structure, which DFT didn't relax. The phonons are on a dense mesh, with the crystal pulled and pushed a little. It leaves out electrons, spins, defects, melting and other changes of phase, and any anharmonicity beyond the modes' shift with strain.", "At 300 K the mean linear coefficient is 7.9 × 10⁻⁶/K. The mean coefficient is 4.2 at 100 K, 7.1 at 200 K, 8.2 at 400 K, 8.4 at 500 K, 8.5 at 700 K, 8.6 at 1000 K and 8.7 at 1300 K, and averages 8.5 from 300 to 1000 K. The modes and the stiffness are kept as at 0 K, so a real crystal's coefficient usually rises further when hot.", "At 300 K the coefficient is the mean Grüneisen parameter, 1.42, times the heat capacity, 1.98 J/(K cm³), over three times the bulk modulus, 118.5 GPa by Reuss's bound, all at the volume that zero-point motion gives at 0 K. The first two multiply to the thermal pressure coefficient, by which the pressure rises at fixed volume: 2.82 MPa/K.", "The lowest third of the modes, at 122 cm⁻¹ on average and with 78% of their kinetic energy on As, have a Grüneisen parameter of 0.78, and add 1.5 × 10⁻⁶/K to the mean coefficient. For the middle third (205 cm⁻¹, 77% on As) those are 1.63 and 3.0, and for the highest (263 cm⁻¹, 70% on As) 1.91 and 3.4.", "Zero-point motion changes the static crystal's volume by +0.41%, and warming to 300 K by a further +0.45%. That takes the bulk modulus from the static crystal's 120.7 GPa to 116.1. The heat capacity at 300 K is 23.0 J/(K·mol of atoms) at constant volume, and 23.3 at constant pressure."]}, "run_times": {"this_calculation": ["The learned potential PET-MAD, relaxation (16 atoms): 12 s on 4 vCPUs (AMD EPYC).", "The learned potential PET-MAD, relaxation, and quasi-harmonic phonons in supercells (16-atom unit cell): 2.8 min on 4 vCPUs (AMD EPYC).", "Together these used 12 vCPU-minutes."]}}